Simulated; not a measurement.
{"material": "amorphous Al₂SiO₅", "defect": "In in place of Al", "method": "These results are calculated by density functional theory, in the hybrid HSE06 unless a key names another functional. The film is modelled by 6 periodic cells, with no surface, which were chosen from 8 for a low energy, a wide gap and few dangling bonds. First the learned potential PET-MAD-S 1.6 quenched them from the melt at about 70 K/ps, with springs to keep hot anions from pairing. r²SCAN then aged each by keeping whichever of over 100 local disturbances lowered it, and r²SCAN+rVV10 relaxed it to zero stress. Plain r²SCAN then relaxed its atoms once more. Each site is a random Al atom of a cell. The film only relaxes about the defect, and isn't melted or annealed with it, so an impurity that was there during growth may be bonded otherwise. Our plane-wave PAW DFT code relaxed each charge at fixed volume and spin, first in r²SCAN (500 eV) from distorted starts and from the neighbouring charges' structures, and then in HSE06 (450 eV) from the best of those, at the k-point (¼, ¼, ¼), with Γ too for the band edges. Spin–orbit coupling and zero-point motion are left out. Charged cells have Kumagai and Oba's correction, and vertical levels that of Gake et al., both in our own code, with the film's dielectric constants from perturbation theory in r²SCAN, at Γ in one to three of its cells.", "known_error": "In our tests, mostly on vacancies, H and main-group guests in oxides and nitrides, a site's thermodynamic level in HSE06 moved by 0.05 eV in VASP at the same structures (root mean square), by 0.2 in a cell four times as large, and by 0.2 with 60% more starts, which moved a mean of six sites by 0.1. Most hardly moved, and a few by 1 eV or more. Those starts moved HSE06's vertical levels by 0.4 eV, and formation energies in both HSE06 and r²SCAN by 0.2, apart from two sites in Si₃N₄. Where we compared them, HSE06's gaps of such cells lay from about 1.5 eV under measured ones (SiO₂ and AlN) to about 1 over (Nb₂O₅), so whether a level near an edge is in a real film's gap isn't settled.", "check_against_measurements": "In HSE06, eleven vertical levels in amorphous oxides were 0.9 eV from measured absorption, photoemission and detrapping energies (root mean square), which misses our bar of 0.6, though an absorption also has the attraction that these leave out. The error in a change was 1.2 eV, against 2.1 for predicting none. HSE06's thermodynamic levels in two silicate glasses failed against redox potentials in melts: under 80% of pairs were in order, and changes were worse than predicting none. A melt compensates each charge and these cells don't, and the errors follow the defect's charge, by about 1 eV for each unit.", "warnings": ["Some of these results are doubtful; see the notes after them."], "definitions": "A level is the Fermi level at which two relaxed charges are equal in energy, whatever barrier lies between them. A vertical level keeps the atoms of its first charge, and has no attraction between electron and hole. Each method's edges are its own highest filled and lowest empty levels of the same cell with nothing added. They can be tail states, and they and the film's own traps can lie on the miscoordinated atoms that a fast quench leaves. U is the level at which a charge gains an electron less that at which it loses one. It is given only at sites where every carrier is on or beside the defect, and the spin on the In changes in both steps with no bond between anions made or broken, so its mean needn't be the difference of the mean levels. A carrier counts as spread if under about half of it lies in a sphere of 15 atoms' volume. So small a cell can't hold a shallow, hydrogen-like state. A state with no unpaired electron is spin-restricted. Each method has its own state of each charge, which is the lowest that it found, except that one with a spread carrier has to be 0.7 eV lower to count, and one with a carrier trapped elsewhere 0.5 eV. Charges that weren't tried can be lower, as the film itself can trap further carriers. A bond is any contact within 0.45 Å of the covalent radii's sum that no third atom bridges at over 80°. Formation energies have the Fermi level at the method's own valence edge, and exchange atoms with tetragonal In and fcc Al. They leave out what the glass itself gained, where undoing the defect shows a gain. If the In held all the change, its formal valence would be the charge plus 3. An atom's spin or share is that in its Voronoi cell.", "charges_tried": ["+1", "0", "−1", "−2"], "site": "5 of 6", "place_angstrom": [6.1, 2.86, 4.04], "bonds_of_the_Al_that_was_there_in_r2scan": "O at 1.76, O at 1.76, O at 1.84, O at 1.94, O at 2.12 Å", "the_host_cells_atoms_by_number_of_bonds_in_r2scan": {"Al": {"4": 16, "5": 10, "6": 2}, "O": {"2": 27, "3": 42, "4": 1}, "Si": {"4": 12, "5": 2}}, "structure_before_relaxing_made_from_the_r2scan_host": {"lattice_angstrom": [[11.009, -0.311, -0.228], [-0.307, 11.011, 0.206], [-0.23, 0.211, 10.823]], "positions_angstrom": {"Al1": [6.0, 6.7, 10.81], "Al2": [8.06, 6.81, 1.91], "Al3": [0.37, 4.8, 1.29], "Al4": [4.64, 6.06, 7.25], "Al5": [0.9, 2.07, 6.9], "Al6": [4.63, 9.27, 8.98], "Al7": [7.12, 8.75, 8.77], "Al8": [1.11, 8.43, 4.56], "Al9": [6.62, 0.71, 7.56], "Al10": [6.3, 3.85, 6.67], "Al11": [0.59, 6.85, 8.9], "Al12": [0.05, 7.91, 0.75], "Al13": [3.4, 9.08, 6.55], "Al14": [-0.31, 6.62, 5.74], "Al15": [2.68, 6.53, 0.57], "Al16": [4.84, 7.39, 2.57], "Al17": [1.22, 1.0, 9.64], "Al18": [4.71, 1.25, 10.15], "Al19": [0.21, 3.63, 4.38], "Al20": [9.0, 5.83, 9.9], "Al21": [4.12, 9.52, 1.2], "Al22": [1.09, 2.27, 1.63], "Al23": [0.47, 10.27, 6.88], "Al24": [3.29, 3.5, 5.77], "Al25": [4.14, 1.19, 2.29], "Al26": [9.71, 8.65, 3.17], "Al27": [2.98, 5.96, 4.7], "O28": [5.08, 4.39, 8.02], "O29": [6.64, 10.28, 4.28], "O30": [3.37, 5.22, 1.55], "O31": [9.57, 10.31, 3.63], "O32": [1.33, 3.64, 0.29], "O33": [3.64, 7.84, 1.3], "O34": [0.73, 3.86, 2.71], "O35": [11.27, 4.82, 8.83], "O36": [3.42, 10.2, 7.92], "O37": [9.53, 7.81, 12.54], "O38": [-0.74, 7.38, 10.05], "O39": [7.59, 7.9, 7.38], "O40": [7.44, 3.87, 5.0], "O41": [5.1, 1.23, 8.37], "O42": [0.92, 9.38, 3.14], "O43": [0.21, 7.14, 7.27], "O44": [4.15, 7.03, 4.07], "O45": [3.03, 1.08, 9.53], "O46": [4.92, 1.11, 3.83], "O47": [6.05, 10.01, 8.21], "O48": [10.23, 1.93, 3.92], "O49": [1.41, 6.71, 4.77], "O50": [5.23, 3.67, 2.74], "O51": [3.39, 5.31, 6.29], "O52": [10.36, 1.86, 0.96], "O53": [8.44, 0.55, 7.99], "O54": [6.32, 5.76, 6.58], "O55": [4.77, 2.99, 10.34], "O56": [8.71, 6.09, 5.76], "O57": [4.83, 5.66, 10.19], "O58": [2.82, 4.45, 9.2], "O59": [7.4, 10.8, 1.78], "O60": [1.57, 0.4, 7.8], "O61": [1.4, 3.33, 5.67], "O62": [1.69, 9.21, 6.05], "O63": [8.33, 5.56, 3.1], "O64": [8.27, 5.51, 8.35], "O65": [9.5, 4.51, 11.1], "O66": [4.2, 7.79, 7.51], "O67": [3.07, 4.32, 4.02], "O68": [7.25, 2.01, 3.01], "O69": [2.05, 7.24, 9.79], "O70": [1.07, 2.61, 8.75], "O71": [1.05, 0.82, 2.86], "O72": [1.0, 6.44, 1.28], "O73": [7.39, 2.65, 7.45], "O74": [6.27, 0.85, 5.9], "O75": [1.58, 0.84, 0.61], "O76": [9.24, 2.78, 9.27], "O77": [4.27, 9.83, 5.28], "O78": [5.08, 3.29, 5.51], "O79": [5.79, 8.08, 9.75], "O80": [0.28, 11.6, 5.72], "O81": [7.87, 8.38, 2.93], "O82": [10.21, 4.68, 4.69], "O83": [-0.73, 11.54, 9.81], "O84": [3.08, 2.0, 6.83], "O85": [10.14, 2.19, 6.81], "O86": [8.45, 9.37, 9.63], "O87": [7.81, 2.2, 0.4], "O88": [6.2, 6.7, 1.74], "O89": [7.98, 6.28, 0.12], "O90": [10.38, 7.8, 4.56], "O91": [9.98, 9.68, 7.44], "O92": [5.42, 9.14, 2.36], "O93": [0.95, 9.41, 0.73], "O94": [3.01, 2.53, 2.1], "O95": [3.02, 10.62, 2.09], "O96": [5.51, 1.0, 1.14], "O97": [4.38, 10.29, 10.47], "Si98": [3.69, 4.0, 2.53], "Si99": [7.77, 6.37, 7.09], "Si100": [7.14, 1.33, 1.6], "Si101": [8.93, 2.17, 7.82], "Si102": [6.91, 9.68, 2.84], "Si103": [8.55, 4.94, 4.53], "Si104": [4.4, 4.27, 9.52], "Si105": [9.3, 10.37, 8.72], "Si106": [1.29, 10.52, 1.91], "Si107": [3.41, 0.83, 7.93], "Si108": [1.3, 4.02, 9.49], "Si109": [9.34, 2.64, 0.05], "Si110": [5.34, 10.96, 4.97], "Si111": [10.85, 0.48, 3.82], "In112": [6.1, 2.86, 4.04]}}, "gap_in_hse06_ev": 5.68, "gap_in_r2scan_ev": 4.56, "levels": [{"charges": "+1/0", "above_valence_edge_in_hse06_ev": 0.51, "below_conduction_edge_in_hse06_ev": 5.17, "above_valence_edge_in_r2scan_ev": -0.18, "notes_on_hse06": ["Here a carrier lies mainly on the film's atoms beyond the defect's first neighbours at charge +1, in a trap that the film has anyway or that the defect made."]}, {"charges": "0/−1", "above_valence_edge_in_hse06_ev": 5.65, "below_conduction_edge_in_hse06_ev": 0.04, "above_valence_edge_in_r2scan_ev": 4.76}, {"charges": "−1/−2", "above_valence_edge_in_hse06_ev": 4.27, "below_conduction_edge_in_hse06_ev": 1.42, "above_valence_edge_in_r2scan_ev": 3.45}, {"charges": "0/−2", "above_valence_edge_in_hse06_ev": 4.96, "below_conduction_edge_in_hse06_ev": 0.73, "above_valence_edge_in_r2scan_ev": 4.1}], "vertical_levels": [{"from_charge": "−1", "to_charge": "0", "above_valence_edge_in_hse06_ev": 3.12, "below_conduction_edge_in_hse06_ev": 2.56}, {"from_charge": "−1", "to_charge": "−2", "above_valence_edge_in_hse06_ev": 6.45, "below_conduction_edge_in_hse06_ev": -0.76, "notes_on_hse06": ["Here it lies within the conduction band."]}, {"from_charge": "−2", "to_charge": "−1", "above_valence_edge_in_hse06_ev": 2.36, "below_conduction_edge_in_hse06_ev": 3.33}], "u_by_charge_in_hse06_ev": {"−1": -1.38}, "states_in_hse06": [{"charge": "+1", "unpaired_electrons": 1, "carriers": "some trapped elsewhere in the film", "lowest_of_the_charges_tried_at_fermi_levels": "below 0.51 eV", "formation_energy_in_r2scan_ev": 3.91, "correction_included_in_hse06_ev": 0.39, "bonds_of_the_added_In": "O at 1.99, O at 2.06, O at 2.15, O at 2.15, O at 2.29, O at 2.41 Å", "atoms_with_most_spin": [{"atom": "O75", "spin": 0.83, "from_the_added_atom_angstrom": 6.3, "bonds": "Al at 1.83, Al at 1.89, Si at 2.08 Å"}], "other_minima": [{"uncorrected_energy_over_this_in_hse06_ev": 0.33, "unpaired_electrons": 1}, {"uncorrected_energy_over_this_in_hse06_ev": 0.64, "unpaired_electrons": 1, "carriers": "on or beside the defect"}], "unpaired_electrons_tried_in_either_method": [1], "starts": {"HSE06": 3, "r²SCAN": 9}, "largest_force_ev_per_angstrom": 0.017, "relaxed_positions_of_atoms_that_moved_over_0.15_angstrom": {"Al10": [6.35, 3.94, 6.82], "Al17": [1.22, 1.06, 9.45], "Al25": [4.29, 1.44, 2.2], "Al26": [9.52, 8.53, 3.28], "O28": [5.16, 4.54, 8.17], "O40": [7.6, 3.92, 5.26], "O42": [1.57, 9.38, 3.31], "O46": [4.87, 0.86, 3.73], "O50": [5.02, 3.22, 2.56], "O57": [4.7, 5.68, 10.37], "O59": [7.43, 10.66, 1.7], "O68": [7.49, 1.95, 2.79], "O75": [1.5, 0.92, 0.46], "O77": [4.37, 9.65, 5.35], "O78": [5.09, 3.37, 5.73], "O81": [7.76, 8.3, 3.02], "O87": [7.87, 2.04, 0.19], "O93": [0.75, 9.46, 0.97], "O94": [2.83, 2.51, 2.06], "O95": [3.03, 10.86, 1.82], "Si100": [7.24, 1.21, 1.43], "Si106": [1.4, 10.43, 2.1], "In112": [6.26, 2.62, 4.21]}}, {"charge": "0", "unpaired_electrons": 0, "lowest_of_the_charges_tried_at_fermi_levels": "above 0.51 eV and below 4.96 eV", "formation_energy_in_r2scan_ev": 3.73, "bonds_of_the_added_In": "O at 1.99, O at 2.06, O at 2.12, O at 2.16, O at 2.28, O at 2.42 Å", "unpaired_electrons_tried_in_either_method": [0], "starts": {"HSE06": 1, "r²SCAN": 10}, "largest_force_ev_per_angstrom": 0.012, "relaxed_positions_of_atoms_that_moved_over_0.15_angstrom": {"Al10": [6.35, 3.96, 6.82], "Al25": [4.24, 1.37, 2.25], "O28": [5.16, 4.56, 8.18], "O40": [7.6, 3.96, 5.24], "O46": [4.88, 0.84, 3.78], "O50": [5.02, 3.19, 2.6], "O57": [4.75, 5.65, 10.41], "O68": [7.48, 1.94, 2.82], "O77": [4.39, 9.62, 5.36], "O78": [5.08, 3.36, 5.76], "O87": [7.81, 2.11, 0.21], "O94": [2.83, 2.49, 2.1], "Si98": [3.57, 3.91, 2.54], "Si100": [7.2, 1.24, 1.44], "Si110": [5.36, 10.79, 4.94], "In112": [6.25, 2.61, 4.23]}}, {"charge": "−1", "unpaired_electrons": 1, "carriers": "on or beside the defect", "formation_energy_in_r2scan_ev": 8.49, "correction_included_in_hse06_ev": 0.08, "bonds_of_the_added_In": "O at 2.06, O at 2.09, O at 2.22, O at 2.29 Å", "atoms_with_most_spin": [{"atom": "In112", "spin": 0.53}], "unpaired_electrons_tried_in_either_method": [1], "starts": {"HSE06": 1, "r²SCAN": 14}, "largest_force_ev_per_angstrom": 0.009, "relaxed_positions_of_atoms_that_moved_over_0.15_angstrom": {"Al14": [-0.13, 6.73, 5.81], "Al15": [2.6, 6.61, 0.69], "Al22": [0.91, 2.22, 1.58], "Al25": [4.15, 1.38, 2.26], "O30": [3.16, 5.18, 1.55], "O40": [7.8, 3.97, 5.38], "O43": [0.4, 7.26, 7.32], "O46": [4.65, 0.87, 3.8], "O50": [4.81, 3.16, 2.28], "O52": [10.2, 1.87, 0.96], "O56": [8.85, 6.28, 5.88], "O57": [4.9, 5.52, 10.42], "O63": [8.43, 5.62, 3.26], "O68": [7.26, 2.03, 2.84], "O71": [0.87, 0.77, 2.77], "O74": [6.03, 0.72, 5.97], "O75": [1.43, 0.85, 0.53], "O77": [4.38, 9.59, 5.26], "O82": [10.37, 4.79, 4.81], "O87": [7.72, 2.13, 0.22], "O94": [2.65, 2.44, 2.13], "O95": [2.95, 10.72, 1.98], "Si98": [3.38, 3.89, 2.43], "Si103": [8.74, 5.09, 4.73], "In112": [6.29, 3.64, 3.68]}}, {"charge": "−2", "unpaired_electrons": 0, "carriers": "on or beside the defect", "lowest_of_the_charges_tried_at_fermi_levels": "above 4.96 eV", "formation_energy_in_r2scan_ev": 11.94, "correction_included_in_hse06_ev": 0.56, "bonds_of_the_added_In": "O at 2.13, O at 2.15, Al at 2.96 Å", "unpaired_electrons_tried_in_either_method": [0, 2], "starts": {"HSE06": 1, "r²SCAN": 32}, "largest_force_ev_per_angstrom": 0.029, "relaxed_positions_of_atoms_that_moved_over_0.15_angstrom": {"Al1": [5.92, 6.62, 10.92], "Al2": [8.1, 6.99, 1.88], "Al6": [4.57, 9.08, 9.0], "Al10": [6.58, 3.64, 6.07], "Al14": [-0.14, 6.69, 5.8], "Al16": [4.88, 7.49, 2.73], "Al18": [4.62, 1.68, 10.13], "Al21": [3.96, 9.48, 1.26], "Al22": [0.91, 2.24, 1.61], "Al25": [4.22, 1.4, 2.31], "Al27": [3.1, 5.92, 4.78], "O28": [5.17, 5.21, 8.66], "O29": [6.7, 10.49, 4.21], "O30": [2.98, 5.12, 1.79], "O31": [9.56, 10.3, 3.84], "O33": [3.49, 7.81, 1.67], "O34": [0.57, 3.84, 2.7], "O37": [9.53, 8.01, 12.51], "O39": [7.36, 7.79, 7.3], "O40": [7.77, 3.92, 4.83], "O43": [0.35, 7.23, 7.32], "O44": [4.42, 6.81, 4.2], "O46": [4.69, 0.8, 3.8], "O47": [6.02, 9.97, 8.4], "O49": [1.59, 6.78, 4.81], "O50": [4.84, 3.19, 2.54], "O52": [10.19, 1.84, 0.89], "O54": [6.4, 5.51, 6.51], "O55": [4.59, 3.36, 10.46], "O57": [4.23, 6.01, 10.81], "O58": [2.67, 4.56, 9.19], "O59": [7.38, 10.67, 1.62], "O63": [8.51, 5.76, 3.08], "O67": [3.05, 4.25, 4.16], "O68": [7.34, 2.13, 2.49], "O69": [1.96, 7.27, 9.95], "O71": [0.88, 0.78, 2.8], "O73": [7.47, 2.6, 7.24], "O74": [6.05, 0.64, 6.03], "O75": [1.43, 0.86, 0.57], "O76": [9.32, 2.78, 9.1], "O77": [4.46, 9.53, 5.21], "O78": [5.0, 3.26, 5.8], "O79": [5.79, 7.87, 9.7], "O82": [10.38, 4.81, 4.69], "O85": [10.21, 2.03, 6.76], "O86": [8.48, 9.25, 9.48], "O87": [7.76, 1.94, -0.07], "O88": [6.24, 6.9, 1.8], "O94": [2.69, 2.42, 2.18], "O96": [5.48, 0.99, 0.91], "O97": [4.06, 9.84, 10.45], "Si98": [3.38, 3.85, 2.62], "Si100": [7.16, 1.19, 1.27], "Si101": [8.95, 2.08, 7.69], "Si103": [8.74, 5.1, 4.5], "Si104": [4.15, 4.73, 9.78], "Si109": [9.29, 2.6, -0.14], "In112": [6.66, 4.0, 1.73]}}], "notes_on_the_results": {"warnings": ["HSE06 often shares a hole between two O in silica, as at five of our six sites of Al there, where spin resonance finds it on one."]}}